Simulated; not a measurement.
{"formula": "Sc2CuAl3", "space_group": "P6_3/mmc", "property": "relaxed structure and formation energy", "method": {"name": "r²SCAN", "program": "dft", "known_error": "On alloys and other crystals with few anions or none in our tests, it missed measured formation enthalpies by 0.05 eV per atom and volumes by 1.5% on average. Its competing phases and elements may have used any of our builds. Put on one zero, their energies agreed within 0.13 meV per atom in nine of ten, but about one magnetic run in fifty ended in another state."}, "notes": ["A learned potential took the relaxation's first steps, and DFT finished it. No distortion of lower symmetry was looked for, except any that an order of spins or orbitals brings, so the crystal may be unstable against one.", "The hull is built from a list of measured and predicted phases of these elements, in the same method. Most of those were relaxed by a learned potential and then loosely by DFT, which in a few left the potential's cell as it was.", "In our tests the cohesive energies of 22 transition metals missed by 0.4 eV per atom on average, and a compound carries its elements' errors in proportion.", "The states at the Fermi level are averaged over about 0.1 eV.", "The formation energy is relative to hcp Sc (ferromagnetic in r²SCAN, unlike the real metal; the moments lower that metal by about 40 meV per Sc atom), fcc Cu and fcc Al."], "structure": {"cell": {"a": 5.327, "c": 8.307}, "sites": [["Sc", "4f", "1/3", "2/3", 0.0665], ["Cu", "2a", 0, 0, 0], ["Al", "6h", 0.8321, 0.6642, 0.25]], "relaxed_in": "r²SCAN", "before_relaxation": {"source": "a calculated one from the Alexandria database", "space_group": "P6_3/mmc", "cell": {"a": 5.359, "c": 8.334}, "sites": [["Sc", "4f", "1/3", "2/3", 0.067], ["Cu", "2a", 0, 0, 0], ["Al", "6h", 0.8317, 0.6634, 0.25]]}}, "values": {"formation_energy_eV_per_atom": -0.512, "energy_above_hull_meV_per_atom": 6, "cohesive_energy_eV_per_atom": 4.3, "band_gap_eV": 0.0, "states_at_fermi_level_per_eV_per_atom": 0.64, "unenhanced_sommerfeld_coefficient_mJ_per_K2_per_mol_of_atoms": 1.51, "density_g_per_cm3": 3.81, "volume_Å3_per_atom": 17.02, "magnetic_order": "none", "dimensions_of_bonding": 3, "is_polar": false, "nearest_neighbours_Å": {"Cu–Al": 2.59, "Sc–Al": 3.04}, "neighbours": {"Sc": "9 Al (3 at 3.04 and 6 at 3.07 Å), 4 Sc (1 at 3.05 and 3 at 3.27 Å) and 3 Cu at 3.12 Å", "Cu": "6 Al at 2.59 Å and 6 Sc at 3.12 Å [icosahedron]", "Al": "2 Cu at 2.59 Å, 4 Al (2 at 2.64 and 2 at 2.68 Å) and 6 Sc (2 at 3.04 and 4 at 3.07 Å) [icosahedron]"}, "lowest_mixture_of_other_formulas": [{"formula": "ScAl2", "space_group": "Fd-3m", "share_of_atoms": 0.5, "formation_energy_eV_per_atom": -0.53, "structure_is_from": "the Materials Project"}, {"formula": "ScCuAl", "space_group": "P-62m", "share_of_atoms": 0.5, "formation_energy_eV_per_atom": -0.493, "structure_is_by_analogy": true}], "energy_above_that_mixture_meV_per_atom": 0}, "notes_on_the_results": {"notes": ["The crystal lies 6 meV per atom above another structure of this formula, one from our own calculations in space group R-3m. That structure has a formation energy of −0.518 eV per atom and 17.0 Å³ per atom, and is listed with 6 atoms in its primitive cell. On its own mesh of k-points, that structure's gap is zero in r²SCAN.", "The relaxed crystal is itself among the listed phases, one from Alexandria.", "No lower state came from starting with parallel or opposed spins."]}, "run_times": {"relaxation_and_ground_state": ["The learned potential PET-MAD, first guess at the structure, which DFT may not use (12 atoms): 9 s on 4 vCPUs (AMD EPYC).", "r²SCAN single point, 8 runs (12 atoms): from 8 s (320 k-points, light settings) to 27 s (320 k-points, spin-polarised, light settings) on 4 vCPUs (AMD EPYC), summing to 2.6 min.", "r²SCAN single point, 3 runs (spin-polarised, light settings): from 9 s (12 atoms, 320 k-points) to 31 s (24 atoms, 160 k-points) on 16 vCPUs (AMD EPYC), summing to 61 s.", "r²SCAN relaxation (12 atoms, 245 k-points, 5 steps): 7 s on 16 vCPUs (AMD EPYC).", "r²SCAN single point with band energies (12 atoms, 320 k-points, bands at 112 k-points): 10 s on 16 vCPUs (AMD EPYC).", "Together these used 32 vCPU-minutes."]}}